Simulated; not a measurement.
{"formula": "MnSn2", "space_group": "Fddd", "property": "orbital make-up of the electronic states", "method": {"name": "r²SCAN, with Löwdin's projections of the states", "program": "our DFT code", "known_error": "In our tests on 61 crystals, our DFT code and VASP agreed within 0.05 eV on a centre and 1 point on a share nine times in ten, but another choice of orbitals often changes a share by 10 to 60% of itself, and typically moves a centre by 0.1 eV, or by 0.3 for an early metal's d and 0.7 for a metal's p."}, "notes": ["Our DFT code projects the states on free atoms' orbitals, made orthogonal by Löwdin's method, and our own script averages over energy, so counts and shares are approximate.", "A shell's centre is the mean energy of the middle 80% of its filled states, over all its element's atoms, and its marks are the means around their 10% and 90% points. Its count includes its share of the bonds, so a formally empty shell has one too.", "Energies are from the Fermi level, and states are counted down to −12 eV, or −17 for Sn 5s and Sn 5p. A shell may have gaps between its marks, so its centre is a mean and needn't be a level. Weight in a distant band can pull a mark far out, and the centre too.", "Densities of states are of both spins, and are converged to about 5%, except beside narrow peaks and in dips. Those at the Fermi level are averaged over about 0.1 eV, so beside a steep edge they take in its tail.", "The rest of the states lies in shells that aren't named, such as most elements' outer s, or in no orbital, as between the atoms. Most metals' empty p shells aren't projected on, so their neighbours' counts and shares take in part of that weight.", "These states are calculated without spin–orbit coupling, which would split Sn 5p.", "The remaining notes are on the crystal's structure and ground state.", "r²SCAN puts grey tin, the reference for Sn, about 0.1 eV per atom too far below white tin, the metal (against the real difference in Mehl et al., arXiv:2010.07168). So a metal's formation energy can be about 0.1 eV too high for each Sn atom, as our fit to measured intermetallics also finds, with a wide scatter. That changes its energy above the hull only where elemental Sn is a competing phase.", "r²SCAN can give a metal moments that are too large, or that the real one lacks, and can choose the wrong order.", "r²SCAN's large moments on Mn made several metals' volumes over 5% too large in our tests."], "caution": "The crystal's structure or ground state is in some doubt; see the notes after the results.", "structure": {"origin_choice": 2, "cell": {"a": 5.565, "b": 9.705, "c": 18.567}, "sites": [["Mn", "16g", 0.125, 0.125, 0.2524], ["Sn", "16f", 0.125, 0.2903, 0.125], ["Sn", "16g", 0.125, 0.125, 0.5419]], "relaxed_in": "r²SCAN", "starting_structure": "a calculated one from the Alexandria database"}, "values": {"filled_shells": {"Mn 3d": {"electrons_per_atom": 5.8, "centre_eV": -2.67, "lower_mark_eV": -4.2, "upper_mark_eV": -0.7}, "Sn 5s": {"electrons_per_atom": 1.6, "centre_eV": -7.1, "lower_mark_eV": -10.2, "upper_mark_eV": -2.3}, "Sn 5p": {"electrons_per_atom": 2.6, "centre_eV": -3.42, "lower_mark_eV": -8.3, "upper_mark_eV": -0.7}}, "states_at_the_fermi_level_per_eV_per_atom": 0.47, "mean_states_per_eV_per_atom_in_ranges_from_the_fermi_level": {"−1.5 to 0 eV": 0.58, "−0.3 to 0 eV": 0.57, "0 to 0.3 eV": 0.37, "0 to 1.5 eV": 0.55}, "shares_at_the_fermi_level_percent": {"Mn 3d": 47, "Sn 5p": 41, "Sn 5s": 6, "the rest": 6}, "states_at_the_fermi_level_per_eV_per_atom_of_its_element": {"Mn 3d": 0.68, "Sn 5s": 0.039, "Sn 5p": 0.29}}, "ground_state": {"method": "r²SCAN", "program": "our DFT code", "energy_above_hull_meV_per_atom": 56, "magnetic_order": "antiferromagnetic"}, "notes_on_the_results": {"notes": ["Within 1.5 eV of the Fermi level the density of states, per eV and atom and averaged over about 0.1 eV, is highest (0.91) at the upper end of that range. Within 1.5 eV of the Fermi level it is lowest (0.34) at +0.25 eV.", "The remaining notes are on the crystal's structure and ground state.", "Another structure of this formula, a measured one (COD 2207460) in space group I4/mcm, lies 6 meV per atom below the crystal."]}, "run_times": {"this_property": ["Our DFT code, r²SCAN single point with density of states (12 atoms, 8×8×8 k-mesh, 14×14×14 k-mesh for the density of states, spin-polarised): 17 min on 16 vCPUs (AMD EPYC)."]}}